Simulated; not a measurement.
{"property": "capture of carriers at a defect's level", "host": "β-Ga₂O₃", "formula": "Ga2O3", "space_group": "C2/m", "defect": "Ge on a site of Ga next to a vacancy of Ga", "symbol": "Ge_Ga–v_Ga", "level": "(0/-1)", "lies_on": "site 1 of Ga's 2 kinds (4 O at a mean 1.84 Å in the crystal) and site 1 of Ga's 2 kinds (4 O at a mean 1.84 Å in the crystal)", "method": "Every value is calculated by DFT, and not measured, in our plane-wave PAW DFT code. Each is under its method's name: the screened hybrid HSE06; DD-r²SCAN, which is r²SCAN with a share of 1/ε∞ = 0.265 of unscreened exact exchange; the middle-range hybrid HISS; or plain r²SCAN, whose gap is too narrow. The cell has 170 sites, on r²SCAN's lattice, with one mean-value k-point and smooth cutoffs centred on 510 eV (HSE06 and HISS) and 540 eV (DD-r²SCAN and r²SCAN). Each charge's start came from a search of many sites, shapes and spins in r²SCAN and HSE06, on an earlier build, or from further HSE06 relaxations that bettered it. HSE06 relaxed those starts. To find two states that a downhill path joins, one charge's structure is then given the other charge and relaxed. Each method relaxed both states at those spins, and followed each along the line through the minima, with closed shells kept unpolarised. Lower electronic states were searched for at both minima's structures, and not at the other points. The points take a looser SCF tolerance than the default, which moved a test's energy by under 0.2 meV. Where the carrier leaves its orbital on the defect, the difference of the two curves is extended as a straight line. Levels have Kumagai and Oba's correction (Phys. Rev. B 89, 195205), and count from that method's own band edges. The ions beyond the cell are added, as a second vibration that a point charge displaces, to the relaxation energies, Huang–Rhys factors, light, barriers and cross-sections. Cross-sections follow Alkauskas, Yan and Van de Walle (Phys. Rev. B 90, 075202), on each method's anharmonic curves. All take HSE06's electron–phonon coupling with the bands within 26 meV of the edge, uncorrected for the cell's charge, and a point charge's Sommerfeld factor at HSE06's harmonic mean mass. That analysis is by our own code. There is no spin–orbit coupling, dispersion term, vibrational entropy or narrowing of the gap by vibrations.", "lab_check": {"result": "This kind missed most of the marks that were set before it was compared with measurements. Only its levels passed. The figures are HSE06's, mostly for Si, Ge and GaN, and no gate oxide or silicon nitride was checked.", "levels": "Passed in HSE06 and DD-r²SCAN, and missed in the other two. 55 of 57 were found, and missed by 0.13 eV on average (10% of the gap), and by up to 0.67. DD-r²SCAN's missed by 0.13, HISS's by 0.18 and r²SCAN's by 0.28. Differences within a host missed by 0.14 eV, which is 90% of their mean size, though those over 0.2 eV had the right sign in 93% of pairs. The only three in oxides (Ga₂O₃ and ZnO) were all about 0.4 eV too shallow (34 to 71% of their depth). HSE06's gaps of GaN and AlN are 8% too narrow, and the other hybrids' 5 to 16% too wide. Oxides' gaps may be further off.", "relaxation_energies": "Missed. 20 were too large by 0.17 eV on average (53% of the measured mean), as an offset and not a factor, and the other hybrids' were larger still. In GaN about 0.07 eV of that comes from how the measured ones are defined. Changes within a host were good to 28%, and those over 0.1 eV had the right sign in 96% of pairs. Ten phonon energies were 37% too low, largely as they leave out the ions beyond the cell.", "light": "Missed. All 16 energies were too low, by 0.45 eV on average (17%; DD-r²SCAN's missed by 12% and HISS's by 11%) and by up to 1.3 in ZnO, though changes over 0.2 eV within a host all had the right sign. Ten widths in GaN were within 11% on average, but their order was unreliable.", "cross_sections": "Missed badly. 30 of 44 got a value. The 16 that release under three times their relaxation energy were off by a median factor of 10, and by up to 10⁵. The other 14 were off by a median factor of about 6,000, and by up to 10¹⁰ or more, nearly all too low, as were all 7 at attractive centres.", "barriers": "Missed. The cross-sections' own had a value for only 11, which missed by 0.02 eV on average, or as much as their size. Of the 16 classical barriers on the curves, 8 were under 0.1 eV, and the rest were 0.12 to 2.3 eV. So a high barrier or a small cross-section here doesn't show that the real capture is slow."}, "known_error": "A random sample, of 69 levels of 25 defects, was repeated in HSE06 in a cell about twice as large, at one k-point. In gaps over 2 eV the levels moved by 0.3% of the gap on average, the relaxation energies by 1.5% of their mean and the barriers by 5% of theirs. In narrower gaps those were 1.3%, 7% and 27%, the last mostly in a few cases. Cross-sections typically moved under twofold, but at worst by over 10⁵ (in Ge). By the later, fuller set of those repeats, about one in nine distances between the minima, and one in seven Huang–Rhys factors, moved by 10% or more. Searching 26 crossings in all coordinates changed their barriers by about 20% of their mean, and lowered 5 by over 0.1 eV. In a small cell, VASP's HSE06 repeated 172 sums of the two relaxation energies to 0.3% of their mean in the wider gaps, and to 0.5% in the narrower. In one more it ended in another electronic state, and was 55% higher. A barrier that rests on an extended curve is rough. Searching 61 defects again, with three times the random moves, found a lower state at 7 of their 183 stable charges (4%).", "definitions": "Q is the mass-weighted distance along the straight line from the higher charge's minimum (x = 0) to the lower's (x = 1). A charge's relaxation energy is its energy at the other's structure above its own minimum. Its phonon energy is from the cell's curvature along Q about that minimum, and its Huang–Rhys factor counts the phonons in its relaxation. A barrier on the curves is the least classical energy at which the two states meet, with the carrier at its band's edge. Tunnelling or a crossing off the line can make a real activation energy far lower, and a repulsive centre's field adds to it. Marcus's is (released − λ)²/4λ, for the mean relaxation energy λ, where the two are within twofold. A capture is inverted if it releases more than the final charge's relaxation energy. Light's energies are vertical ones, between the level and that band's edge. They're given where they lie in the gap and both charges keep the carrier on the defect, and don't show that it glows. A width is at half height, for a Gaussian. It takes one vibration along the line for all those in the cell, and so is narrower than they would give wherever soft and stiff ones both take part. A cross-section is for direct capture by many phonons alone, into one final structure, and is the coefficient over √(3kT/m), with the density-of-states mass. It leaves out capture through excited or hydrogen-like states, other vibrations, Auger capture and light, so a real one can be far larger. The carrier is taken to be in its band, though many oxides trap holes by themselves. A host's atom between the sites, with an empty site beside it, has sometimes just swung aside by about 1 Å, with its bonds whole. A small v is a vacancy.", "notes_with_values_in_HSE06_unless_they_name_another_method": ["In this host HSE06 traps a hole with no defect, about 0.24 eV from its band's edge. So a defect binds one only by as much as its level is deeper than that.", "Some of these results are doubtful; see the notes after them."], "band_gap_eV": {"HSE06": 4.21, "DD-r²SCAN": 5.54, "HISS": 5.39, "r²SCAN": 3.02}, "level_above_valence_band_eV": {"HSE06": 1.35, "DD-r²SCAN": 2.17, "HISS": 2.0, "r²SCAN": 0.57}, "distance_between_the_minima_u½Å": {"HSE06": 2.43, "DD-r²SCAN": 2.5, "HISS": 2.56, "r²SCAN": 2.13}, "longest_move_of_an_atom_Å": {"HSE06": 0.14, "DD-r²SCAN": 0.15, "HISS": 0.15, "r²SCAN": 0.12}, "part_of_each_relaxation_energy_from_ions_beyond_the_cell_eV": 0.3, "states": [{"charge": 0, "net_spin_μB": 2, "structure_in_HSE06": "One Ge lies between the sites, with 6 O at 1.84 to 1.94 Å. A 4-fold site of Ga is empty, 1.81 Å from the Ge. A 4-fold site of Ga is empty, 1.81 Å from the Ge. The two empty sites are 3.62 Å apart.", "relaxation_is_a_rough_one_from_an_extended_curve_in": "r²SCAN", "relaxation_energy_eV": {"HSE06": 1.15, "DD-r²SCAN": 1.36, "HISS": 1.43, "r²SCAN": 0.67}, "phonon_energy_meV": {"HSE06": 36, "DD-r²SCAN": 37, "HISS": 37, "r²SCAN": 32}, "Huang_Rhys_factor": {"HSE06": 27.0, "DD-r²SCAN": 32.0, "HISS": 34.0, "r²SCAN": 15.0}}, {"charge": -1, "net_spin_μB": 1, "structure_in_HSE06": "One Ge lies between the sites, with 6 O at 1.84 to 1.95 Å. A 4-fold site of Ga is empty, 1.81 Å from the Ge. A 4-fold site of Ga is empty, 1.82 Å from the Ge. The two empty sites are 3.62 Å apart.", "relaxation_energy_eV": {"HSE06": 1.28, "DD-r²SCAN": 1.46, "HISS": 1.52, "r²SCAN": 0.77}, "phonon_energy_meV": {"HSE06": 40, "DD-r²SCAN": 41, "HISS": 41, "r²SCAN": 39}, "Huang_Rhys_factor": {"HSE06": 28.0, "DD-r²SCAN": 32.0, "HISS": 33.0, "r²SCAN": 16.0}}], "electron_capture": {"reaction": "Ge_Ga–v_Ga(0) + e⁻ → Ge_Ga–v_Ga(-1)", "centre": "neutral", "energy_released_eV": {"HSE06": 2.85, "DD-r²SCAN": 3.37, "HISS": 3.39, "r²SCAN": 2.45}, "barrier_rests_on_an_extended_curve_in": "HSE06, DD-r²SCAN, HISS and r²SCAN", "barrier_on_the_curves_eV": {"r²SCAN": "1.2 to 1.8, by where the extension begins"}, "Marcus's_barrier_eV": {"HSE06": 0.55, "DD-r²SCAN": 0.69, "HISS": 0.62, "r²SCAN": 1.05}, "emitted_light_eV": {"HSE06": 1.57, "DD-r²SCAN": 1.91, "HISS": 1.87, "r²SCAN": 1.69}, "its_width_at_0_K_eV": {"DD-r²SCAN": 0.61, "HISS": 0.62, "r²SCAN": 0.42}, "absorbed_light_that_frees_the_carrier_eV": {"HSE06": 4.0, "DD-r²SCAN": 4.73, "HISS": 4.82}, "direct_multiphonon_cross_section_at_300_K_cm²": {"HSE06": 7.9e-20, "DD-r²SCAN": 7.3e-22, "HISS": 1.4e-21}, "its_range_among_the_hybrids_in_decades": 2.0, "in_HSE06": {"coupling_eV_per_u½Å": 0.015, "coupling_taken_at": "Ge_Ga–v_Ga(-1)", "Sommerfeld_factor_at_300_K": 1.0, "coefficient_at_300_K_cm³_per_s": 1.8e-12, "cross_section_cm²": {"150 K": 1.2e-20, "450 K": 4.8e-19}, "its_activation_energy_near_300_K_eV": 0.11}}, "hole_capture": {"reaction": "Ge_Ga–v_Ga(-1) + h⁺ → Ge_Ga–v_Ga(0)", "centre": "attractive", "energy_released_eV": {"HSE06": 1.35, "DD-r²SCAN": 2.17, "HISS": 2.0, "r²SCAN": 0.57}, "barrier_rests_on_an_extended_curve_in": "HSE06, DD-r²SCAN, HISS and r²SCAN", "barrier_on_the_curves_eV": {"HSE06": 0.01, "HISS": 0.07, "r²SCAN": 0.01}, "Marcus's_barrier_eV": {"HSE06": 0.0, "DD-r²SCAN": 0.1, "HISS": 0.05, "r²SCAN": 0.01}, "emitted_light_eV": {"HSE06": 0.2, "DD-r²SCAN": 0.81, "HISS": 0.57}, "its_width_at_0_K_eV": {"DD-r²SCAN": 0.57}, "absorbed_light_that_frees_the_carrier_eV": {"HSE06": 2.64, "DD-r²SCAN": 3.63, "HISS": 3.52, "r²SCAN": 1.34}, "no_cross_section": "No usable electron–phonon coupling was obtained."}, "agreement_between_methods": {"the_level_lies": {"in the gap's lower half": "HSE06, DD-r²SCAN, HISS and r²SCAN"}, "the_lower_barrier_on_the_curves_is": {"the hole's": "HSE06, DD-r²SCAN and HISS"}, "the_electron's_capture_is": {"inverted": "HSE06, DD-r²SCAN, HISS and r²SCAN"}, "the_hole's_capture_is": {"inverted": "HSE06, DD-r²SCAN and HISS", "not inverted": "r²SCAN"}, "range_of_λ_among_the_hybrids_as_percent_of_its_mean": 19}, "atoms_in_HSE06": {"orbital_that_takes_the_carrier": "By Löwdin's projections at x = 0.5 and one k-point, which can make like atoms differ, it has 74% on O7 (mostly p), 6% on O9 (mostly p) and 5% on O11 (mostly p), and 4% on the half of the atoms that is furthest from the defect.", "bonds_and_near_distances_that_change_most_Å_from_0_to_-1": ["O7–Ga3 2.063 → 1.925", "O7–Ga2 2.051 → 1.918", "Ga1–O7 2.011 → 1.879", "Ga1–O12 1.917 → 1.996", "O14–Ga3 1.915 → 1.991", "Ga2–O13 1.911 → 1.980", "O7–O3 3.146 → 3.182", "O7–O1 3.129 → 3.165", "O1–O3 2.768 → 2.798"], "shortest_distances_between_a_vacancy's_neighbours_Å": ["O–O 2.77 → 2.77 (3.04 in the perfect crystal)", "O–O 2.78 → 2.78 (2.95 in the perfect crystal)", "O–O 2.78 → 2.78 (2.95 in the perfect crystal)", "O–O 2.78 → 2.79 (2.95 in the perfect crystal)", "O–O 2.77 → 2.80 (3.04 in the perfect crystal)", "O–O 2.78 → 2.79 (2.95 in the perfect crystal)"], "columns": "atom | place at x = 0, in Å from the defect's middle | move to x = 1, in Å | moments at x = 0 and 1, in μB | Bader charges likewise", "nearest_atoms": ["Ge1 | 0.00 0.00 0.00 | 0.00 0.00 0.01 | 0.00 0.00 | 2.58 2.58", "O1 | -0.32 -1.38 1.32 | 0.03 -0.01 -0.01 | 0.01 0.00 | -1.32 -1.33", "O2 | 0.32 1.38 -1.32 | 0.00 0.00 -0.01 | 0.01 0.01 | -1.32 -1.32", "O3 | -0.32 1.39 1.31 | 0.02 0.02 -0.02 | 0.01 0.00 | -1.32 -1.33", "O4 | 0.32 -1.39 -1.31 | 0.01 0.00 -0.01 | 0.01 0.01 | -1.32 -1.33", "O5 | 1.72 0.00 0.65 | 0.01 0.00 -0.01 | 0.00 0.00 | -1.32 -1.32", "O6 | -1.72 0.00 -0.65 | 0.01 0.01 -0.01 | 0.00 0.00 | -1.32 -1.32", "O7 | -2.84 -0.01 2.58 | 0.00 0.00 0.01 | 0.81 0.00 | -0.78 -1.31", "O8 | 2.84 0.01 -2.58 | -0.01 -0.01 0.01 | 0.81 0.81 | -0.78 -0.78", "Ga1 | -4.66 -0.01 1.71 | 0.14 0.00 0.03 | 0.01 0.00 | 2.05 2.04", "Ga2 | -2.90 1.56 3.90 | -0.02 -0.11 -0.07 | 0.01 0.00 | 2.05 2.04", "Ga3 | -2.88 -1.59 3.90 | -0.02 0.11 -0.07 | 0.01 0.00 | 2.05 2.04", "O9 | -4.77 -1.51 3.19 | -0.05 -0.08 0.01 | 0.05 0.00 | -1.32 -1.35", "O10 | -4.78 1.52 3.18 | -0.05 0.07 0.00 | 0.04 0.00 | -1.33 -1.35", "O11 | -3.23 -0.02 5.02 | -0.06 0.00 0.08 | 0.04 0.00 | -1.32 -1.35", "O12 | -6.55 -0.01 1.45 | 0.06 0.00 0.01 | 0.00 0.00 | -1.34 -1.33", "O13 | -3.24 3.06 5.03 | 0.02 -0.04 -0.03 | 0.00 0.00 | -1.34 -1.34", "O14 | -3.23 -3.09 5.04 | 0.02 0.04 -0.02 | 0.00 0.00 | -1.34 -1.34"]}, "curves_in_HSE06": {"columns": "x | Q in u½Å | the cell's energy in eV above its own minimum, of Ge_Ga–v_Ga(0) | of Ge_Ga–v_Ga(-1). Brackets mark a point that the curve leaves out, as one charge's electrons are changing their state there or before it, and a dash one that wasn't obtained.", "points": ["-1.72 | -4.18 | 2.593 | –", "-1.25 | -3.05 | 1.394 | –", "-0.82 | -1.98 | 0.596 | –", "-0.39 | -0.95 | 0.139 | (1.165)", "0.00 | 0.00 | 0.000 | (0.986)", "0.25 | 0.61 | 0.057 | 0.605", "0.50 | 1.21 | 0.226 | 0.275", "0.75 | 1.82 | 0.501 | 0.071", "1.00 | 2.43 | 0.853 | 0.000", "1.35 | 3.29 | (1.239) | 0.150", "1.70 | 4.14 | – | 0.613", "2.05 | 4.98 | – | 1.415", "2.40 | 5.83 | – | 2.618"]}, "host_crystal": {"primitive_cell_Å": ["0.0000 3.0398 0.0000", "-1.3888 0.0000 5.6410", "6.1283 -1.5199 0.0022"], "supercell_matrix": [[-2, -2, -1], [-4, 1, 0], [1, -1, -2]], "nearest_image_Å": 12.6, "means_over_directions_in_r²SCAN": {"optical_permittivity": 3.78, "static_permittivity": 11.0, "mean_longitudinal_optical_phonon_meV": 80}, "masses_of_one_band_and_valley_in_HSE06": {"electron": {"density_of_states": 0.27, "harmonic_mean": 0.27}, "hole": {"density_of_states": 3.7, "harmonic_mean": 3.6}}}, "notes_on_the_results": {"notes_with_values_in_HSE06_unless_they_name_another_method": ["This Ge_Ga–v_Ga(0) lies 0.27 eV above the lowest that was found at that charge, and so is metastable. The level between the two charges' lowest states is at 1.62 eV from the valence band's edge.", "In Ge_Ga–v_Ga(0), Ge has left its site.", "Ge_Ga–v_Ga(0) is never the lowest charge (a negative U), by at least 0.02 eV: +1 and -2 are equal at 1.60 eV from the valence band's edge.", "In Ge_Ga–v_Ga(-1), Ge has left its site.", "Ge_Ga–v_Ga(-1) is never the lowest charge (a negative U), by at least 0.05 eV: +1 and -2 are equal at 1.60 eV from the valence band's edge.", "In HSE06 the carrier changes its orbital on the defect between the minima. The curves keep to one orbital, so barriers beyond that change are less sure.", "In r²SCAN the range of the electron's barrier includes an extension from a point at which two orbitals seem to mix, which tends to be too high."]}, "run_times": ["HSE06 relaxation and search for lower electronic states in our DFT code, 4 runs (169 atoms): 31 to 54 s each on one H100.", "HSE06 in our DFT code: both charges' relaxations, the points of both curves, and the searches for lower electronic states (169 atoms): 230 s on one H100.", "HSE06 relaxation of the perfect supercell, and band edges in the primitive cell, in our DFT code (170 atoms): 19 s on one H200.", "HSE06 electron–phonon couplings with the band edges in our DFT code (169 atoms): 198 s on one H100.", "DD-r²SCAN in our DFT code: both charges' relaxations, the points of both curves, and the searches for lower electronic states (169 atoms): 323 s on one H100.", "DD-r²SCAN relaxation of the perfect supercell, and band edges in the primitive cell, in our DFT code (170 atoms): 17 s on one H200.", "HISS in our DFT code: both charges' relaxations, the points of both curves, and the searches for lower electronic states (169 atoms): 305 s on one H100.", "HISS relaxation of the perfect supercell, and band edges in the primitive cell, in our DFT code (170 atoms): 51 s on one H200.", "r²SCAN in our DFT code: both charges' relaxations, the points of both curves, and the searches for lower electronic states (169 atoms): 1,292 s on 32 vCPUs (AMD EPYC 9755).", "r²SCAN relaxation of the perfect supercell, and band edges in the primitive cell, in our DFT code (170 atoms): 20 s on 32 vCPUs (AMD EPYC)."]}